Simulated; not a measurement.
{"material": "Ru₂Si on CdS(000-1)", "family": "semiconductors under one contact", "design": {"semiconductor": "CdS", "face": "(000-1)", "contact": "Ru2Si"}, "name": "Ru₂Si on CdS(000-1)", "semiconductor": "CdS", "semiconductor_face": "(000-1)", "contact": "Ru2Si", "contact_structure": "Co₂Si type", "contact_space_group": "Pnma", "spin": "none, so any magnetic order is left out", "terminating_element": null, "segregated_element": null, "method": "Periodic cells of alternating semiconductor and contact, each with two interfaces and its own orientation of the contact, which takes the strain. The learned potential PET-MAD chose each cell's endings and arrangement. Our DFT code then relaxed all but the semiconductor's middle in r²SCAN (PAW, 480 eV). A barrier joins r²SCAN's Fermi level to the bulk's HSE06 band edges through the electrostatic potential in that middle, with spin–orbit coupling in the valence edge. It is the named face's, and the interface energy is the mean of that face's and the opposite one's. The interface energy is against the bulk semiconductor and the strained contact, whose strain energy is the learned potential's, at the chemical potentials given, which are in the middle of any range that is left free, and against the pure element for any added atoms. That with no reservoir has each cell at the potentials that favour it least, of those that the two crystals allow. A relaxation has settled once its forces are under 0.12 eV/Å and the next step promises under 0.03 eV, or once they are under 0.35 eV/Å and two steps have gained under 0.03 eV.", "check_against_measurements": {"summary": "The calculated electron barriers were compared with 84 published values, for cleanly laid metals and a few silicides on 16 semiconductors, and their difference between two semiconductors under one contact was 0.42 eV off (root mean square), or 0.38 eV without two partly finished cases. Diamond, SiC, GaN and ZnO were then set aside, as their barriers had been 0.6 to 1.2 eV off in separate checks of changing the contact, and on the other eleven it was 0.30 eV off, against 0.58 eV for predicting none, with barriers that were 0.16 eV too low on average, and nearly 0.4 eV on ZnS, ZnTe and CdTe. The difference between two contacts on one III–V crystal was worse than predicting none, and so was that between two nitrides or other such compounds on Si or Ge. On Ge, counting a later comparison, six of the seven contacts that were calculated under 0.35 eV measure 0.49 to 0.60. The ordered alloys, InAs, GaSb, AlSb, AlP, BP, BAs, BeTe, CdSe, the polar faces of CdS, compound contacts on any of these but Si and Ge, hole barriers, interface energies and the effect of changing the face are unchecked.", "properties": {"electron barrier": {"bar": "missed, with an error in a change of 0.42 eV, against a bar of 0.40 and 1.50 for predicting no change, once two partly finished cases are counted", "least_change_taken_as_resolved": "0.45 eV"}}, "failed": {"a barrier's change between two contacts on one III–V crystal": "an error in a change of 0.22 eV, against a bar of 0.40 and 0.17 for predicting no change", "a barrier's change between two nitrides or other such compounds on Si or Ge": "an error in a change of 0.36 eV, against a bar of 0.40 and 0.26 for predicting no change"}}, "notes": ["with one cell, the barrier is that of the arrangement found, and another search could give a different one", "on this polar face the barrier is rough, as the potential's slope in the semiconductor's middle is followed in a straight line to the face", "every interface is clean and at 0 K; the search lets the outer 3 to 4 Å of each crystal mix, which for a reactive metal can take up most or all of the contact, as that may be only 11 Å thick", "the search is short and can miss the lowest arrangement, and the barriers have no image lowering or band bending", "the k-mesh is shifted to leave out the zone's centre, so states at a band's very edge aren't sampled; a negative barrier means that the Fermi level lies in the band, and its size is rough", "VASP supplied the band edges' small steps from the k-mesh to the true extrema, and the spin–orbit shift", "the search could add or remove outer atoms, so the element that meets the contact needn't be the one that usually ends this face"], "caution": "Some of these results are doubtful; see the notes after them.", "electron_barrier_eV": 1.04, "hole_barrier_eV": 1.13, "hse06_band_gap_eV": 2.16, "interface_energy_J_per_m2": 1.46, "interface_energy_with_no_reservoir_J_per_m2": 2.2, "values_are": "means over the cells", "cells_without_a_result": 0, "barrier_standard_error_eV": 0.14, "barrier_standard_error_is": "from the 0.14 eV by which such a contact's cells usually scatter", "chemical_potentials_against_the_elements_eV": {"Cd": -0.81, "S": -0.81, "Ru": -0.3, "Si": -0.6}, "cells": [{"contact_face": "(100)", "contact_strains_percent": [4.1, -2.3], "area_angstrom2": 60.2, "formula": "Cd27Ru41S32Si23", "electron_barrier_eV": 1.04, "hole_barrier_eV": 1.13, "interface_energy_J_per_m2": 1.46, "rough_electron_barrier_at_the_opposite_face_eV": -0.02, "k_mesh": [4, 4, 1], "largest_force_eV_per_angstrom": 0.083, "relaxation_settled": true, "thickest_mixed_layer_angstrom": 0.0, "contact_atoms": 64, "contact_atoms_over_3.6_angstrom_from_the_semiconductors": 45, "structure_from_the_learned_potential": {"lattice_angstrom": [[8.341, 0.0, 0.0], [4.17, 7.223, 0.0], [-1.883, -1.166, 39.109]], "species": ["Ru", "Ru", "Si", "Si", "Si", "Si", "Ru", "Ru", "Ru", "Ru", "Ru", "Ru", "Si", "Si", "Ru", "Ru", "Si", "S", "S", "S", "S", "Cd", "Cd", "Cd", "Cd", "S", "S", "S", "S", "Cd", "Cd", "Cd", "Cd", "S", "S", "S", "S", "Cd", "Cd", "Cd", "Cd", "S", "S", "S", "S", "Cd", "Cd", "Cd", "Cd", "S", "S", "S", "S", "Cd", "Cd", "Cd", "Cd", "S", "S", "S", "S", "Cd", "Cd", "Cd", "Cd", "S", "S", "S", "S", "Cd", "Cd", "Cd", "S", "S", "S", "S", "Ru", "Si", "Si", "Ru", "Ru", "Si", "Si", "Ru", "Ru", "Ru", "Ru", "Ru", "Ru", "Si", "Si", "Si", "Si", "Ru", "Ru", "Ru", "Ru", "Ru", "Ru", "Ru", "Ru", "Si", "Si", "Si", "Si", "Ru", "Ru", "Ru", "Ru", "Ru", "Ru", "Ru", "Ru", "Si", "Si", "Si", "Si", "Ru", "Ru", "Ru", "Ru", "Ru", "Ru"], "cartesian_positions_angstrom": [[6.095, 0.188, -15.228], [1.94, 0.307, -15.174], [6.022, 5.099, -14.948], [10.244, 5.057, -14.711], [8.145, 1.341, -14.497], [4.038, 1.441, -14.574], [8.042, 3.728, -14.606], [3.944, 3.776, -13.876], [8.215, 6.388, -13.443], [4.092, 6.482, -13.403], [6.119, 2.245, -13.394], [1.768, 2.376, -13.294], [6.167, 0.045, -12.725], [2.064, 0.156, -12.663], [6.138, 4.781, -12.56], [10.356, 4.831, -12.098], [8.361, 3.773, -12.286], [3.398, 3.046, -11.79], [5.022, 6.34, -11.178], [9.082, 6.613, -11.123], [6.722, 2.919, -11.166], [10.335, 3.879, -9.421], [4.346, 7.166, -8.664], [8.28, 7.236, -8.615], [6.202, 3.562, -8.66], [2.115, 1.437, -8.152], [4.089, 4.739, -8.058], [8.314, 4.783, -8.048], [6.328, 1.1, -8.037], [6.256, 1.204, -5.5], [8.341, 4.816, -5.5], [2.085, 1.204, -5.5], [4.17, 4.816, -5.5], [0.0, 0.0, -4.666], [10.426, 3.612, -4.666], [8.341, 7.223, -4.666], [6.256, 3.612, -4.666], [0.0, 0.0, -2.112], [10.426, 3.612, -2.112], [8.341, 7.223, -2.112], [6.256, 3.612, -2.112], [6.256, 1.204, -1.277], [8.341, 4.816, -1.277], [2.085, 1.204, -1.277], [4.17, 4.816, -1.277], [6.256, 1.204, 1.277], [8.341, 4.816, 1.277], [2.085, 1.204, 1.277], [4.17, 4.816, 1.277], [0.0, 0.0, 2.112], [10.426, 3.612, 2.112], [8.341, 7.223, 2.112], [6.256, 3.612, 2.112], [0.0, 0.0, 4.666], [10.426, 3.612, 4.666], [8.341, 7.223, 4.666], [6.256, 3.612, 4.666], [6.256, 1.204, 5.5], [8.341, 4.816, 5.5], [2.085, 1.204, 5.5], [4.17, 4.816, 5.5], [1.965, 1.119, 8.043], [6.368, 1.118, 8.042], [4.171, 4.917, 8.058], [8.34, 4.815, 8.076], [2.099, 3.564, 8.828], [6.242, 3.563, 8.831], [4.167, 0.043, 8.863], [4.167, 7.21, 9.028], [10.409, 3.715, 11.32], [6.272, 3.719, 11.322], [4.164, 0.362, 11.34], [4.17, 5.15, 11.692], [8.344, 5.062, 11.979], [6.39, 1.225, 12.371], [1.944, 1.227, 12.374], [4.177, 6.656, 13.532], [4.176, 4.218, 13.738], [8.343, 3.841, 13.807], [6.205, 2.915, 14.297], [2.141, 2.912, 14.302], [1.978, 0.462, 14.499], [6.372, 0.461, 14.492], [6.217, 5.436, 15.134], [10.488, 5.432, 15.136], [4.174, 1.187, 15.25], [8.346, 1.426, 15.391], [4.176, 3.818, 16.107], [8.35, 3.938, 16.121], [4.183, 6.358, 16.18], [8.338, 6.312, 16.34], [6.273, 2.644, 16.718], [2.077, 2.652, 16.729], [6.269, 0.24, 17.03], [2.08, 0.252, 17.05], [10.421, 4.837, 17.766], [6.27, 4.82, 17.753], [8.325, 1.83, 17.943], [4.188, 1.78, 17.873], [4.174, 6.394, 18.651], [8.35, 6.399, 18.722], [4.179, 3.974, 18.871], [8.338, 3.994, 18.93], [6.278, 0.321, 19.455], [2.072, 0.316, 19.472], [6.25, 2.756, 19.554], [2.096, 2.766, 19.512], [10.447, 5.364, 20.422], [6.246, 5.334, 20.363], [8.346, 1.206, 20.545], [4.17, 1.214, 20.512], [4.169, 3.79, 21.29], [8.347, 3.82, 21.321], [4.133, 6.226, 21.507], [8.388, 6.25, 21.463], [6.27, 2.608, 21.928], [2.065, 2.555, 21.863], [6.263, 0.271, 22.294], [2.082, 0.106, 22.152], [10.447, 4.634, 23.073], [6.228, 4.742, 22.969], [8.498, 1.8, 23.191], [3.958, 1.753, 23.137]]}, "structure_relaxed_in_r2scan": {"lattice_angstrom": [[8.341, 0.0, 0.0], [4.17, 7.223, 0.0], [-1.92, -1.051, 39.088]], "species": ["Ru", "Ru", "Si", "Si", "Si", "Si", "Ru", "Ru", "Ru", "Ru", "Ru", "Ru", "Si", "Si", "Ru", "Ru", "Si", "S", "S", "S", "S", "Cd", "Cd", "Cd", "Cd", "S", "S", "S", "S", "Cd", "Cd", "Cd", "Cd", "S", "S", "S", "S", "Cd", "Cd", "Cd", "Cd", "S", "S", "S", "S", "Cd", "Cd", "Cd", "Cd", "S", "S", "S", "S", "Cd", "Cd", "Cd", "Cd", "S", "S", "S", "S", "Cd", "Cd", "Cd", "Cd", "S", "S", "S", "S", "Cd", "Cd", "Cd", "S", "S", "S", "S", "Ru", "Si", "Si", "Ru", "Ru", "Si", "Si", "Ru", "Ru", "Ru", "Ru", "Ru", "Ru", "Si", "Si", "Si", "Si", "Ru", "Ru", "Ru", "Ru", "Ru", "Ru", "Ru", "Ru", "Si", "Si", "Si", "Si", "Ru", "Ru", "Ru", "Ru", "Ru", "Ru", "Ru", "Ru", "Si", "Si", "Si", "Si", "Ru", "Ru", "Ru", "Ru", "Ru", "Ru"], "cartesian_positions_angstrom": [[6.111, 0.131, -15.179], [1.975, 0.222, -15.124], [6.066, 5.012, -14.933], [10.278, 4.98, -14.854], [8.195, 1.251, -14.403], [4.07, 1.318, -14.538], [8.111, 3.644, -14.543], [4.018, 3.711, -14.172], [8.196, 6.334, -13.361], [4.087, 6.35, -13.379], [6.121, 2.23, -13.365], [1.872, 2.402, -13.311], [6.205, 0.02, -12.72], [2.04, 0.181, -12.66], [6.045, 4.666, -12.519], [10.376, 4.812, -12.091], [8.401, 3.692, -12.252], [3.698, 3.265, -11.959], [5.052, 6.388, -11.15], [9.115, 6.569, -11.114], [6.824, 2.82, -11.108], [10.33, 3.884, -9.45], [4.273, 7.225, -8.694], [8.244, 7.248, -8.645], [6.177, 3.63, -8.665], [2.086, 1.45, -8.146], [4.056, 4.784, -8.051], [8.31, 4.805, -8.038], [6.271, 1.152, -8.027], [6.256, 1.204, -5.5], [8.341, 4.816, -5.5], [2.085, 1.204, -5.5], [4.17, 4.816, -5.5], [0.0, 0.0, -4.666], [10.426, 3.612, -4.666], [8.341, 7.223, -4.666], [6.256, 3.612, -4.666], [0.0, 0.0, -2.112], [10.426, 3.612, -2.112], [8.341, 7.223, -2.112], [6.256, 3.612, -2.112], [6.256, 1.204, -1.277], [8.341, 4.816, -1.277], [2.085, 1.204, -1.277], [4.17, 4.816, -1.277], [6.256, 1.204, 1.277], [8.341, 4.816, 1.277], [2.085, 1.204, 1.277], [4.17, 4.816, 1.277], [0.0, 0.0, 2.112], [10.426, 3.612, 2.112], [8.341, 7.223, 2.112], [6.256, 3.612, 2.112], [0.0, 0.0, 4.666], [10.426, 3.612, 4.666], [8.341, 7.223, 4.666], [6.256, 3.612, 4.666], [6.256, 1.204, 5.5], [8.341, 4.816, 5.5], [2.085, 1.204, 5.5], [4.17, 4.816, 5.5], [1.976, 1.097, 8.046], [6.361, 1.098, 8.045], [4.167, 4.889, 8.07], [8.332, 4.79, 8.079], [2.094, 3.543, 8.823], [6.238, 3.539, 8.839], [4.171, 0.016, 8.867], [4.17, 7.191, 9.022], [10.419, 3.678, 11.331], [6.255, 3.672, 11.351], [4.184, 0.324, 11.364], [4.165, 5.104, 11.724], [8.338, 5.021, 11.959], [6.418, 1.169, 12.357], [1.958, 1.191, 12.346], [4.162, 6.601, 13.569], [4.179, 4.196, 13.826], [8.343, 3.94, 13.877], [6.223, 2.915, 14.393], [2.12, 2.911, 14.394], [1.987, 0.463, 14.486], [6.341, 0.461, 14.5], [6.214, 5.451, 15.172], [10.484, 5.441, 15.18], [4.164, 1.255, 15.225], [8.34, 1.463, 15.35], [4.186, 3.958, 16.221], [8.351, 3.998, 16.193], [4.179, 6.43, 16.209], [8.34, 6.375, 16.301], [6.27, 2.697, 16.815], [2.092, 2.699, 16.809], [6.262, 0.265, 17.042], [2.083, 0.282, 17.045], [10.412, 4.874, 17.812], [6.292, 4.88, 17.801], [8.336, 1.814, 17.91], [4.188, 1.79, 17.851], [4.174, 6.355, 18.648], [8.347, 6.398, 18.707], [4.179, 3.957, 18.892], [8.345, 3.982, 18.938], [6.288, 0.315, 19.464], [2.062, 0.307, 19.469], [6.253, 2.76, 19.543], [2.097, 2.76, 19.553], [10.42, 5.374, 20.44], [6.256, 5.34, 20.415], [8.344, 1.21, 20.523], [4.176, 1.226, 20.477], [4.179, 3.822, 21.311], [8.346, 3.829, 21.337], [4.12, 6.247, 21.518], [8.377, 6.276, 21.474], [6.256, 2.633, 21.94], [2.08, 2.624, 21.952], [6.249, 0.271, 22.307], [2.076, 0.164, 22.164], [10.462, 4.758, 23.061], [6.262, 4.776, 23.041], [8.437, 1.777, 23.165], [4.04, 1.753, 23.111]]}}], "notes_on_the_results": {"notes": ["in cell 1 the two interfaces together are rich in the semiconductor's anions, as the search could choose among a face's endings and add atoms; a real contact with fewer to draw on could have another barrier", "the search could add or remove atoms at the chemical potentials given, as if from a reservoir, and the interface energy includes what that gained; had the two crystals been their only source, with pure elements left over, the same cells would give 2.20 J/m², or less if those elements reacted in turn", "the calculated gap is 0.2 to 0.4 eV narrower than the measured one"]}, "run_times": ["structure search with the learned potential PET-MAD (123 atoms): 902 s on 16 vCPUs (AMD EPYC).", "r²SCAN relaxation in our DFT code (123 atoms): 340 s on 16 vCPUs (AMD EPYC).", "r²SCAN single point in our DFT code (123 atoms): 901 s on 16 vCPUs (Intel Xeon)."]}